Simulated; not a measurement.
{"material": "Cu(111) on Ca-ended CaZrO₃(010) (orthorhombic perovskite structure)", "family": "metal films on oxides and halides", "design": {"metal": "Cu(111)", "substrate": "CaZrO3(010):Ca"}, "interface": "Cu(111) on Ca-ended CaZrO₃(010) (orthorhombic perovskite structure)", "metal_structure": "fcc", "model": "A clean film on a clean face, at 0 K. It is strained to a common cell with at least six of its atoms to a layer, and never to a smaller one or a multiple of that, even where the two lattices match, so it usually meets the face at many different sites. The work of adhesion is the work to part them, or twice the metal's surface energy if that is less. The contact angle follows from it by the Young–Dupré equation.", "method": "r²SCAN+rVV10 with PAW at 450 eV, in the DFT code. The learned potential PET-MAD searched for the face's reconstruction and the film's placing, and DFT relaxed the lowest that it found, with the ceramic's lower half held and the film's outer layers rigid. There is no dipole correction. Each material's crystal and surface energy, and an insulator's band edges, were calculated once beforehand, and aren't among this design's timed runs.", "check_against_measurements": {"summary": "The work of adhesion was compared with published wetting, mostly read at second hand (Harding 1970, Ogino 1973, Li 1992, Gladkikh 2015, and others). Nearly all is of liquid drops, whose works were divided by 0.78, the median ratio of the liquids' measured tensions to the calculated surface energies. On 46 pairs, changes were 0.73 J/m² off, against 0.84 for predicting none, but changes of substrate alone were no better than predicting none, and Fe, Co and Ni on silica came out about 1 J/m² too low. So the least change is supported only for a change of metal. A single contact angle, fitted to all pairs, does better, at 0.60. Pairs that reacted in the laboratory were left out, though some are allowed here, such as Ti on MgO. The angle was not scored, and the height and the barrier are unchecked. Three pairs that were found later, on Y₂O₃ and BaTiO₃, were missed by 0.4 to 0.6 J/m², and leave those figures nearly as they are. Only 16 of the listed crystals were compared, so the rest are unchecked, as are films of Sb, Bi and compounds.", "properties": {"work of adhesion": {"bar": "missed, with an error in a change of 0.73 J/m² where at most 0.45 was allowed, and 73% of signs right where 80% were needed", "least_change_taken_as_resolved": "0.8 J/m²"}}, "failed": {"a work of adhesion's change between two substrates": "an error in a change of 0.68 J/m², against a bar of 0.45 and 0.60 for predicting no change"}}, "warnings": ["This face's ending names its highest atoms, or an ionic crystal's highest cation, which needn't make up its whole outer plane."], "work_of_adhesion_J_per_m2": 0.96, "work_to_part_J_per_m2": 0.96, "work_to_part_before_sides_relax_J_per_m2": 1.31, "work_to_part_by_PET_MAD_J_per_m2": 0.69, "given_back_as_sides_relax_J_per_m2": {"film": 0.26, "ceramic": 0.08}, "contact_angle_degrees": 119, "metal_surface_energy_J_per_m2": 1.85, "ceramic_surface_energy_mean_of_both_faces_J_per_m2": 1.48, "first_layer_above_highest_ceramic_atom_angstrom": 2.32, "first_layer_to_nearest_ceramic_atom": {"Cu–Ca": {"least_angstrom": 2.78, "mean_angstrom": 3.05, "film_atoms": 23, "film_atoms_near_the_least": 13, "near_means_within_angstrom": 0.35}, "Cu–O": {"least_angstrom": 2.05, "mean_angstrom": 2.88, "film_atoms": 23, "film_atoms_near_the_least": 7, "near_means_within_angstrom": 0.35}, "Cu–Zr": {"least_angstrom": 3.98, "mean_angstrom": 4.61, "film_atoms": 23, "film_atoms_near_the_least": 6, "near_means_within_angstrom": 0.35}}, "in_the_top_angstrom_of_a_cell_of_the_bare_face": "2 O and 2 Ca", "area_angstrom2": 128.1, "film_principal_strains": [0.0467, -0.0308], "angle_as_laid_between_film_shortest_in_plane_bond_and_face_shortest_repeat_degrees": 22.5, "k_mesh": [3, 2, 1], "electron_barrier_with_HSE06_edges_eV": 2.23, "ceramic_HSE06_gap_on_its_mesh_eV": 5.66, "barrier_range_over_the_middle_atoms_eV": 0.24, "barrier_definition": "The bulk's HSE06 conduction edge, lined up on the electrostatic potential at the slab's middle atoms, less the slab's r²SCAN+rVV10 Fermi level. The range is the span of those atoms' line-ups. That span is between single sites of a thin, relaxed slab, and isn't the mean's error. In 173 test designs the innermost atoms alone moved the mean by at most about 0.25 eV.", "bulk_HSE06_and_r2SCAN_edges_seconds_on_16_CPUs": 69, "crystals": ["CaZrO₃ is indexed in Pnma, with a = 5.755 Å, b = 7.991 Å, c = 5.565 Å, as DFT relaxed it. It started from the Crystallography Open Database's entry 1532747, which PET-MAD relaxed first."], "structure_relaxed_by_PET_MAD": {"cell_angstrom": [[11.13, 0.0, 0.0], [0.0, 11.511, 0.0], [0.0, 0.0, 33.969]], "elements": ["Ca", "Ca", "Ca", "Ca", "Ca", "Ca", "Ca", "Ca", "O", "O", "O", "O", "O", "O", "O", "O", "O", "O", "O", "O", "O", "O", "O", "O", "Zr", "Zr", "Zr", "Zr", "Zr", "Zr", "Zr", "Zr", "O", "O", "O", "O", "O", "O", "O", "O", "Ca", "Ca", "Ca", "Ca", "Ca", "Ca", "Ca", "Ca", "O", "O", "O", "O", "O", "O", "O", "O", "O", "O", "O", "O", "O", "O", "O", "O", "Zr", "Zr", "Zr", "Zr", "Zr", "Zr", "Zr", "Zr", "O", "O", "O", "O", "O", "O", "O", "O", "Ca", "Ca", "Ca", "Ca", "Ca", "Ca", "Ca", "Ca", "O", "O", "O", "O", "O", "O", "O", "O", "O", "O", "O", "O", "O", "O", "O", "O", "Zr", "Zr", "Zr", "Zr", "Zr", "Zr", "Zr", "Zr", "O", "O", "O", "O", "O", "O", "O", "O", "Ca", "Ca", "Ca", "Ca", "Ca", "Ca", "Ca", "Ca", "O", "O", "O", "O", "O", "O", "O", "O", "O", "O", "O", "O", "O", "O", "O", "O", "Zr", "Zr", "Zr", "Zr", "Zr", "Zr", "Zr", "Zr", "O", "O", "O", "O", "O", "O", "O", "O", "Cu", "Cu", "Cu", "Cu", "Cu", "Cu", "Cu", "Cu", "Cu", "Cu", "Cu", "Cu", "Cu", "Cu", "Cu", "Cu", "Cu", "Cu", "Cu", "Cu", "Cu", "Cu", "Cu", "Cu", "Cu", "Cu", "Cu", "Cu", "Cu", "Cu", "Cu", "Cu", "Cu", "Cu", "Cu", "Cu", "Cu", "Cu", "Cu", "Cu", "Cu", "Cu", "Cu", "Cu", "Cu", "Cu", "Cu", "Cu", "Cu", "Cu", "Cu", "Cu", "Cu", "Cu", "Cu", "Cu", "Cu", "Cu", "Cu", "Cu", "Cu", "Cu", "Cu", "Cu", "Cu", "Cu", "Cu", "Cu", "Cu", "Cu", "Cu", "Cu", "Cu", "Cu", "Cu", "Cu", "Cu", "Cu", "Cu", "Cu", "Cu", "Cu", "Cu", "Cu", "Cu", "Cu", "Cu", "Cu", "Cu", "Cu", "Cu", "Cu"], "positions_angstrom": [[2.888, 11.191, 19.743], [2.711, 5.334, 19.707], [8.36, 11.194, 19.744], [8.455, 5.487, 19.7], [11.04, 8.287, 19.739], [11.126, 2.526, 19.742], [5.605, 8.254, 19.719], [5.46, 2.655, 19.692], [3.44, 8.887, 19.912], [3.191, 2.952, 19.899], [8.816, 8.882, 19.893], [8.986, 3.249, 19.87], [4.885, 5.974, 19.898], [5.094, 0.373, 19.904], [10.712, 5.947, 19.883], [10.519, 0.284, 19.827], [1.735, 6.881, 18.292], [1.724, 1.073, 18.274], [7.215, 6.923, 18.372], [7.308, 1.161, 18.303], [1.093, 9.75, 18.375], [1.074, 3.991, 18.276], [6.645, 9.796, 18.322], [6.681, 4.055, 18.345], [2.808, 8.618, 17.967], [2.756, 2.816, 17.874], [8.328, 8.633, 17.896], [8.387, 2.886, 17.946], [-0.005, 11.479, 17.933], [0.019, 5.738, 17.873], [5.586, 11.533, 17.924], [5.538, 5.734, 17.948], [3.854, 10.427, 17.517], [3.827, 4.613, 17.519], [9.403, 10.381, 17.454], [9.408, 4.69, 17.436], [4.513, 7.522, 17.459], [4.533, 1.798, 17.466], [10.075, 7.533, 17.535], [10.087, 1.778, 17.45], [2.866, 6.067, 15.903], [2.816, 0.248, 15.884], [8.364, 6.023, 15.838], [8.415, 0.319, 15.889], [5.498, 8.936, 15.878], [5.532, 3.166, 15.86], [11.09, 8.91, 15.894], [11.07, 3.166, 15.856], [2.225, 8.412, 15.896], [2.182, 2.588, 15.862], [7.748, 8.362, 15.882], [7.785, 2.664, 15.882], [0.576, 11.228, 15.868], [0.617, 5.515, 15.864], [6.157, 11.282, 15.884], [6.111, 5.503, 15.895], [4.474, 7.481, 14.335], [4.48, 1.73, 14.326], [10.038, 7.479, 14.351], [10.038, 1.721, 14.331], [3.881, 10.356, 14.342], [3.863, 4.6, 14.344], [9.423, 10.36, 14.331], [9.448, 4.603, 14.325], [-0.004, -0.013, 13.884], [0.004, 5.753, 13.875], [5.566, -0.001, 13.884], [5.552, 5.749, 13.884], [2.783, 8.629, 13.886], [2.785, 2.863, 13.875], [8.351, 8.63, 13.883], [8.352, 2.872, 13.882], [1.092, 9.768, 13.425], [1.093, 4.015, 13.426], [6.654, 9.767, 13.434], [6.653, 4.016, 13.44], [1.69, 6.903, 13.423], [1.688, 1.134, 13.421], [7.262, 6.88, 13.447], [7.257, 1.141, 13.431], [2.706, 11.21, 11.866], [2.706, 5.455, 11.866], [8.271, 11.21, 11.866], [8.271, 5.455, 11.866], [0.076, 8.333, 11.866], [0.076, 2.578, 11.866], [5.641, 8.333, 11.866], [5.641, 2.578, 11.866], [3.387, 8.875, 11.866], [3.387, 3.12, 11.866], [8.952, 8.875, 11.866], [8.952, 3.12, 11.866], [4.96, 5.998, 11.866], [4.96, 0.242, 11.866], [10.525, 5.998, 11.866], [10.525, 0.242, 11.866], [1.654, 6.937, 10.366], [1.654, 1.182, 10.366], [7.219, 6.937, 10.366], [7.219, 1.182, 10.366], [1.128, 9.814, 10.365], [1.128, 4.059, 10.365], [6.693, 9.814, 10.365], [6.693, 4.059, 10.365], [2.785, 8.618, 9.888], [2.785, 2.863, 9.888], [8.35, 8.618, 9.888], [8.35, 2.863, 9.888], [11.127, 11.496, 9.888], [11.127, 5.741, 9.888], [5.562, 11.496, 9.888], [5.562, 5.741, 9.888], [3.899, 10.339, 9.385], [3.899, 4.584, 9.385], [9.464, 10.339, 9.385], [9.464, 4.584, 9.385], [4.448, 7.461, 9.384], [4.448, 1.706, 9.384], [10.012, 7.461, 9.384], [10.012, 1.706, 9.384], [2.939, 6.009, 7.749], [2.939, 0.254, 7.749], [8.504, 6.009, 7.749], [8.504, 0.254, 7.749], [5.408, 8.887, 7.749], [5.408, 3.131, 7.749], [10.973, 8.887, 7.749], [10.973, 3.131, 7.749], [2.148, 8.412, 7.872], [2.148, 2.656, 7.872], [7.713, 8.412, 7.872], [7.713, 2.656, 7.872], [0.634, 11.289, 7.872], [0.634, 5.534, 7.872], [6.199, 11.289, 7.872], [6.199, 5.534, 7.872], [4.364, 7.33, 6.319], [4.364, 1.574, 6.319], [9.929, 7.33, 6.319], [9.929, 1.574, 6.319], [3.983, 10.207, 6.319], [3.983, 4.452, 6.319], [9.548, 10.207, 6.319], [9.548, 4.452, 6.319], [0.129, 0.012, 5.963], [0.129, 5.768, 5.963], [5.694, 0.012, 5.963], [5.694, 5.768, 5.963], [2.654, 8.645, 5.963], [2.654, 2.89, 5.963], [8.219, 8.645, 5.963], [8.219, 2.89, 5.963], [1.073, 9.754, 5.5], [1.073, 3.999, 5.5], [6.638, 9.754, 5.5], [6.638, 3.999, 5.5], [1.71, 6.876, 5.5], [1.71, 1.121, 5.5], [7.274, 6.876, 5.5], [7.274, 1.121, 5.5], [7.773, 11.427, 22.491], [9.733, 12.923, 22.373], [9.193, 15.332, 22.115], [8.758, 17.942, 22.46], [8.355, 8.907, 21.92], [12.186, 12.074, 22.364], [11.672, 14.554, 22.459], [11.096, 17.015, 21.881], [10.698, 19.48, 22.519], [10.23, 10.491, 22.35], [14.026, 13.698, 21.844], [13.591, 16.099, 22.474], [13.018, 18.517, 22.356], [12.562, 9.537, 22.377], [16.498, 12.274, 21.969], [16.013, 15.014, 22.442], [15.646, 17.517, 22.0], [14.87, 20.118, 22.005], [14.48, 11.096, 22.532], [7.199, 13.898, 22.37], [6.85, 16.42, 22.355], [17.566, 18.961, 22.433], [17.017, 9.869, 22.366], [7.315, 9.962, 24.365], [9.24, 11.54, 24.414], [8.736, 14.03, 24.35], [8.274, 16.495, 24.364], [7.802, 19.035, 24.416], [11.64, 10.552, 24.397], [11.157, 13.073, 24.4], [10.619, 15.591, 24.313], [10.224, 18.024, 24.397], [9.661, 9.065, 24.361], [13.544, 12.072, 24.442], [13.169, 14.515, 24.359], [12.552, 17.059, 24.378], [12.164, 19.562, 24.433], [16.044, 11.011, 24.368], [15.511, 13.443, 24.198], [15.048, 16.055, 24.409], [14.591, 18.497, 24.205], [14.113, 9.487, 24.348], [6.763, 12.531, 24.382], [17.446, 15.02, 24.413], [16.957, 17.526, 24.347], [16.443, 20.02, 24.338], [6.817, 8.607, 26.413], [8.753, 10.108, 26.413], [8.269, 12.61, 26.413], [7.785, 15.112, 26.413], [7.301, 17.615, 26.413], [11.172, 9.107, 26.413], [10.688, 11.609, 26.413], [10.204, 14.112, 26.413], [9.72, 16.614, 26.413], [9.236, 19.116, 26.413], [13.108, 10.608, 26.413], [12.624, 13.111, 26.413], [12.14, 15.613, 26.413], [11.656, 18.115, 26.413], [15.527, 9.608, 26.413], [15.043, 12.11, 26.413], [14.559, 14.612, 26.413], [14.075, 17.114, 26.413], [13.592, 19.617, 26.413], [17.463, 11.109, 26.413], [16.979, 13.611, 26.413], [16.495, 16.113, 26.413], [16.011, 18.616, 26.413], [7.785, 11.276, 28.468], [9.72, 12.777, 28.468], [9.236, 15.279, 28.468], [8.753, 17.782, 28.468], [8.269, 8.773, 28.468], [12.14, 11.776, 28.468], [11.656, 14.278, 28.468], [11.172, 16.781, 28.468], [10.688, 19.283, 28.468], [10.204, 10.275, 28.468], [14.075, 13.278, 28.468], [13.592, 15.78, 28.468], [13.108, 18.282, 28.468], [12.624, 9.274, 28.468], [16.495, 12.277, 28.468], [16.011, 14.779, 28.468], [15.527, 17.281, 28.468], [15.043, 19.784, 28.468], [14.559, 10.775, 28.468], [7.301, 13.778, 28.468], [6.817, 16.28, 28.468], [17.463, 18.783, 28.468], [16.979, 9.774, 28.468]]}, "structure_relaxed_by_DFT": {"cell_angstrom": [[11.13, 0.0, 0.0], [0.0, 11.511, 0.0], [0.0, 0.0, 33.969]], "elements": ["Ca", "Ca", "Ca", "Ca", "Ca", "Ca", "Ca", "Ca", "O", "O", "O", "O", "O", "O", "O", "O", "O", "O", "O", "O", "O", "O", "O", "O", "Zr", "Zr", "Zr", "Zr", "Zr", "Zr", "Zr", "Zr", "O", "O", "O", "O", "O", "O", "O", "O", "Ca", "Ca", "Ca", "Ca", "Ca", "Ca", "Ca", "Ca", "O", "O", "O", "O", "O", "O", "O", "O", "O", "O", "O", "O", "O", "O", "O", "O", "Zr", "Zr", "Zr", "Zr", "Zr", "Zr", "Zr", "Zr", "O", "O", "O", "O", "O", "O", "O", "O", "Ca", "Ca", "Ca", "Ca", "Ca", "Ca", "Ca", "Ca", "O", "O", "O", "O", "O", "O", "O", "O", "O", "O", "O", "O", "O", "O", "O", "O", "Zr", "Zr", "Zr", "Zr", "Zr", "Zr", "Zr", "Zr", "O", "O", "O", "O", "O", "O", "O", "O", "Ca", "Ca", "Ca", "Ca", "Ca", "Ca", "Ca", "Ca", "O", "O", "O", "O", "O", "O", "O", "O", "O", "O", "O", "O", "O", "O", "O", "O", "Zr", "Zr", "Zr", "Zr", "Zr", "Zr", "Zr", "Zr", "O", "O", "O", "O", "O", "O", "O", "O", "Cu", "Cu", "Cu", "Cu", "Cu", "Cu", "Cu", "Cu", "Cu", "Cu", "Cu", "Cu", "Cu", "Cu", "Cu", "Cu", "Cu", "Cu", "Cu", "Cu", "Cu", "Cu", "Cu", "Cu", "Cu", "Cu", "Cu", "Cu", "Cu", "Cu", "Cu", "Cu", "Cu", "Cu", "Cu", "Cu", "Cu", "Cu", "Cu", "Cu", "Cu", "Cu", "Cu", "Cu", "Cu", "Cu", "Cu", "Cu", "Cu", "Cu", "Cu", "Cu", "Cu", "Cu", "Cu", "Cu", "Cu", "Cu", "Cu", "Cu", "Cu", "Cu", "Cu", "Cu", "Cu", "Cu", "Cu", "Cu", "Cu", "Cu", "Cu", "Cu", "Cu", "Cu", "Cu", "Cu", "Cu", "Cu", "Cu", "Cu", "Cu", "Cu", "Cu", "Cu", "Cu", "Cu", "Cu", "Cu", "Cu", "Cu", "Cu", "Cu"], "positions_angstrom": [[2.874, 11.182, 19.695], [2.726, 5.317, 19.666], [8.371, 11.194, 19.686], [8.44, 5.469, 19.654], [11.049, 8.284, 19.698], [11.122, 2.507, 19.695], [5.608, 8.259, 19.678], [5.482, 2.632, 19.633], [3.451, 8.891, 19.896], [3.222, 2.953, 19.882], [8.837, 8.893, 19.873], [8.994, 3.245, 19.847], [4.88, 5.984, 19.884], [5.072, 0.369, 19.886], [10.687, 5.953, 19.87], [10.522, 0.274, 19.803], [1.735, 6.879, 18.298], [1.725, 1.075, 18.262], [7.22, 6.924, 18.363], [7.295, 1.17, 18.298], [1.095, 9.75, 18.362], [1.077, 3.99, 18.274], [6.647, 9.797, 18.313], [6.686, 4.063, 18.333], [2.809, 8.61, 17.948], [2.758, 2.811, 17.854], [8.331, 8.631, 17.874], [8.39, 2.883, 17.922], [-0.002, 11.471, 17.908], [0.02, 5.734, 17.86], [5.582, 11.526, 17.904], [5.54, 5.736, 17.928], [3.85, 10.43, 17.5], [3.826, 4.62, 17.51], [9.397, 10.39, 17.436], [9.41, 4.693, 17.42], [4.524, 7.535, 17.451], [4.534, 1.802, 17.444], [10.077, 7.536, 17.515], [10.092, 1.782, 17.436], [2.873, 6.072, 15.879], [2.821, 0.256, 15.86], [8.368, 6.029, 15.819], [8.419, 0.327, 15.864], [5.492, 8.944, 15.855], [5.53, 3.175, 15.837], [11.09, 8.915, 15.866], [11.064, 3.176, 15.836], [2.229, 8.416, 15.893], [2.177, 2.596, 15.855], [7.744, 8.368, 15.875], [7.786, 2.673, 15.875], [0.579, 11.232, 15.858], [0.622, 5.524, 15.861], [6.158, 11.288, 15.878], [6.108, 5.515, 15.89], [4.473, 7.484, 14.331], [4.48, 1.733, 14.322], [10.037, 7.48, 14.347], [10.038, 1.724, 14.328], [3.883, 10.359, 14.338], [3.864, 4.604, 14.341], [9.425, 10.362, 14.329], [9.451, 4.606, 14.323], [-0.004, -0.01, 13.874], [0.005, 5.756, 13.867], [5.567, 0.001, 13.875], [5.552, 5.753, 13.874], [2.784, 8.632, 13.876], [2.785, 2.867, 13.867], [8.35, 8.633, 13.875], [8.352, 2.876, 13.872], [1.088, 9.762, 13.425], [1.088, 4.012, 13.425], [6.649, 9.763, 13.434], [6.648, 4.012, 13.442], [1.695, 6.899, 13.424], [1.692, 1.13, 13.421], [7.264, 6.877, 13.444], [7.263, 1.137, 13.431], [2.706, 11.21, 11.866], [2.706, 5.455, 11.866], [8.271, 11.21, 11.866], [8.271, 5.455, 11.866], [0.076, 8.333, 11.866], [0.076, 2.578, 11.866], [5.641, 8.333, 11.866], [5.641, 2.578, 11.866], [3.387, 8.875, 11.866], [3.387, 3.12, 11.866], [8.952, 8.875, 11.866], [8.952, 3.12, 11.866], [4.96, 5.998, 11.866], [4.96, 0.242, 11.866], [10.525, 5.998, 11.866], [10.525, 0.242, 11.866], [1.654, 6.937, 10.366], [1.654, 1.182, 10.366], [7.219, 6.937, 10.366], [7.219, 1.182, 10.366], [1.128, 9.814, 10.365], [1.128, 4.059, 10.365], [6.693, 9.814, 10.365], [6.693, 4.059, 10.365], [2.785, 8.618, 9.888], [2.785, 2.863, 9.888], [8.35, 8.618, 9.888], [8.35, 2.863, 9.888], [11.127, 11.496, 9.888], [11.127, 5.741, 9.888], [5.562, 11.496, 9.888], [5.562, 5.741, 9.888], [3.899, 10.339, 9.385], [3.899, 4.584, 9.385], [9.464, 10.339, 9.385], [9.464, 4.584, 9.385], [4.448, 7.461, 9.384], [4.448, 1.706, 9.384], [10.012, 7.461, 9.384], [10.012, 1.706, 9.384], [2.939, 6.009, 7.749], [2.939, 0.254, 7.749], [8.504, 6.009, 7.749], [8.504, 0.254, 7.749], [5.408, 8.887, 7.749], [5.408, 3.131, 7.749], [10.973, 8.887, 7.749], [10.973, 3.131, 7.749], [2.148, 8.412, 7.872], [2.148, 2.656, 7.872], [7.713, 8.412, 7.872], [7.713, 2.656, 7.872], [0.634, 11.289, 7.872], [0.634, 5.534, 7.872], [6.199, 11.289, 7.872], [6.199, 5.534, 7.872], [4.364, 7.33, 6.319], [4.364, 1.574, 6.319], [9.929, 7.33, 6.319], [9.929, 1.574, 6.319], [3.983, 10.207, 6.319], [3.983, 4.452, 6.319], [9.548, 10.207, 6.319], [9.548, 4.452, 6.319], [0.129, 0.012, 5.963], [0.129, 5.768, 5.963], [5.694, 0.012, 5.963], [5.694, 5.768, 5.963], [2.654, 8.645, 5.963], [2.654, 2.89, 5.963], [8.219, 8.645, 5.963], [8.219, 2.89, 5.963], [1.073, 9.754, 5.5], [1.073, 3.999, 5.5], [6.638, 9.754, 5.5], [6.638, 3.999, 5.5], [1.71, 6.876, 5.5], [1.71, 1.121, 5.5], [7.274, 6.876, 5.5], [7.274, 1.121, 5.5], [7.765, 11.441, 22.414], [9.72, 12.939, 22.311], [9.198, 15.364, 22.078], [8.745, 17.961, 22.384], [8.339, 8.926, 21.867], [12.165, 12.073, 22.285], [11.657, 14.557, 22.393], [11.101, 17.029, 21.83], [10.69, 19.5, 22.443], [10.228, 10.507, 22.259], [14.018, 13.703, 21.8], [13.576, 16.108, 22.401], [13.014, 18.53, 22.296], [12.558, 9.535, 22.313], [16.502, 12.298, 21.919], [16.022, 15.008, 22.363], [15.637, 17.516, 21.957], [14.873, 20.125, 21.961], [14.464, 11.11, 22.452], [7.207, 13.92, 22.293], [6.846, 16.44, 22.302], [17.55, 18.979, 22.368], [17.001, 9.886, 22.308], [7.312, 9.981, 24.293], [9.243, 11.546, 24.33], [8.728, 14.039, 24.281], [8.28, 16.506, 24.292], [7.802, 19.053, 24.337], [11.634, 10.57, 24.315], [11.159, 13.082, 24.327], [10.62, 15.597, 24.251], [10.218, 18.042, 24.315], [9.667, 9.076, 24.288], [13.549, 12.084, 24.359], [13.168, 14.531, 24.283], [12.55, 17.064, 24.303], [12.161, 19.571, 24.356], [16.03, 11.031, 24.291], [15.509, 13.471, 24.156], [15.057, 16.067, 24.316], [14.58, 18.513, 24.161], [14.1, 9.51, 24.279], [6.763, 12.542, 24.302], [17.449, 15.038, 24.335], [16.961, 17.545, 24.283], [16.439, 20.035, 24.272], [6.818, 8.606, 26.326], [8.754, 10.107, 26.326], [8.27, 12.609, 26.326], [7.786, 15.112, 26.326], [7.302, 17.614, 26.326], [11.173, 9.106, 26.326], [10.689, 11.608, 26.326], [10.205, 14.111, 26.326], [9.721, 16.613, 26.326], [9.238, 19.115, 26.326], [13.109, 10.608, 26.326], [12.625, 13.11, 26.326], [12.141, 15.612, 26.326], [11.657, 18.114, 26.326], [15.528, 9.607, 26.326], [15.044, 12.109, 26.326], [14.56, 14.611, 26.326], [14.076, 17.114, 26.326], [13.592, 19.616, 26.326], [17.464, 11.108, 26.326], [16.98, 13.61, 26.326], [16.496, 16.113, 26.326], [16.012, 18.615, 26.326], [7.786, 11.275, 28.382], [9.721, 12.776, 28.382], [9.238, 15.278, 28.382], [8.754, 17.781, 28.382], [8.27, 8.772, 28.382], [12.141, 11.775, 28.382], [11.657, 14.278, 28.382], [11.173, 16.78, 28.382], [10.689, 19.282, 28.382], [10.205, 10.274, 28.382], [14.076, 13.277, 28.382], [13.592, 15.779, 28.382], [13.109, 18.281, 28.382], [12.625, 9.273, 28.382], [16.496, 12.276, 28.382], [16.012, 14.778, 28.382], [15.528, 17.28, 28.382], [15.044, 19.783, 28.382], [14.56, 10.774, 28.382], [7.302, 13.777, 28.382], [6.818, 16.279, 28.382], [17.464, 18.782, 28.382], [16.98, 9.773, 28.382]]}, "run_times": ["search of a film's placings with PET-MAD (252 atoms): 340 s on 16 vCPUs (AMD EPYC).", "r²SCAN+rVV10 relaxation of a slab (252 atoms): 1,158 s on 60 vCPUs (Intel Xeon).", "r²SCAN+rVV10 relaxation of a slab, 4 runs (92 to 160 atoms): 97 to 831 s each on 16 vCPUs (AMD EPYC).", "r²SCAN+rVV10 levels of a slab (252 atoms): 185 s on 60 vCPUs (AMD EPYC)."]}